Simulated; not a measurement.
{"formula": "La4O4SeS2", "space_group": "Amm2", "property": "Pockels effect", "method": {"name": "r²SCAN perturbation theory for χ⁽²⁾, the Raman tensors, the Born charges and the vibrations at Γ, in a clamped cell at 0 K and at low optical frequency", "program": "The DFT code, with our own scripts for combining those by Veithen, Gonze and Ghosez's formula", "known_error": "In our tests on ten bulk crystals with gaps over 1.5 eV in r²SCAN, a main entry was typically 16% from the measured one and 0.6 to 1.3 times it, but three or four times off against films of AlN and GaN, and other entries were rougher."}, "notes": ["r is in Voigt's notation, with x, y and z along a, b and c. Symmetry gives the entries that aren't listed, and all change sign in the inverted crystal.", "Each largest value is over all polarisations of the light and directions of the field. The field's sense, which isn't given, is the one that makes r positive, and its parts' signs follow that.", "A field E changes the refractive index n by −n³rE/2.", "The remaining notes are on the crystal's structure and ground state.", "The gap in r²SCAN is typically 20 to 30% too narrow, by our tests."], "structure": {"cell": {"a": 8.531, "b": 4.068, "c": 13.026}, "sites": [["La", "2a", 0, 0, 0], ["La", "2b", 0.5, 0, 0.011], ["La", "4c", 0.2392, 0, 0.6866], ["O", "2a", 0, 0, 0.5892], ["O", "2b", 0.5, 0, 0.6118], ["O", "4c", 0.246, 0, 0.0866], ["Se", "2a", 0, 0, 0.3113], ["S", "4c", 0.3735, 0, 0.3504]], "relaxed_in": "r²SCAN", "starting_structure": "a calculated one, made by putting other elements into a structure from the Materials Project or the Crystallography Open Database and relaxing it with the learned potential PET-OMat"}, "values": {"largest_r_pm_per_V": 2.48, "largest_n3r_pm_per_V": 46.0, "largest_n3r_over_the_permittivity_along_the_field_pm_per_V": 3.66, "of_the_largest_r": {"light_polarised": "along a", "field": "along c", "electrons_part_pm_per_V": 0.83, "ions_part_pm_per_V": 1.66, "clamped_permittivity_along_the_field": 12.6, "vibrations_that_give_most": [{"frequency_cm-1": 394, "part_pm_per_V": -2.54, "kinetic_energy": "97% on S"}, {"frequency_cm-1": 163, "part_pm_per_V": 2.02, "kinetic_energy": "57% on S and 39% on La"}, {"frequency_cm-1": 420, "part_pm_per_V": 1.97, "kinetic_energy": "89% on O"}]}, "r_pm_per_V": {"r13": 2.48, "r33": 1.76, "r51": 0.98, "r23": -0.17, "r42": -0.04}, "electrons_parts_pm_per_V": {"r13": 0.83, "r33": 0.53, "r51": 1.22, "r23": -0.05, "r42": -0.06}, "ions_parts_pm_per_V": {"r13": 1.66, "r33": 1.22, "r51": -0.24, "r23": -0.12, "r42": 0.02}, "refractive_indices_for_light_polarised": {"along a": 2.647, "along b": 2.263, "along c": 2.179}}, "ground_state": {"method": "r²SCAN", "program": "dft", "energy_above_hull_meV_per_atom": 2, "magnetic_order": "none"}, "notes_on_the_results": {"notes": ["The electrons' response keeps r²SCAN's own gap, which is about 2.9 eV on its k-mesh, though a mesh can miss the band edges. The cell is clamped, as above its acoustic resonances, so the part that a piezoelectric strain adds is left out.", "The product n³r is largest for about the same light and field as r.", "The ratio of n³r to the clamped permittivity along the field is largest for about the same light and field as r."]}, "run_times": {"this_property": ["r²SCAN DFPT Raman tensors and χ⁽²⁾ with their ground state (11 atoms, 108 k-points, 256-point k-mesh for the density and further k-points of its own for the field's response): 7.9 min on 16 vCPUs (AMD EPYC).", "r²SCAN DFPT Γ-point phonons, permittivity and Born charges with their ground state (11 atoms, 80 k-points, 300-point k-mesh for the density and further k-points of its own for the field's response): 3.6 min on 4 vCPUs (AMD EPYC).", "Together these used 2.4 vCPU-hours."]}}